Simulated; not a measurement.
{"formula": "InAlP2", "space_group": "I-42d", "property": "lattice thermal conductivity", "of": {"temperature_K": 600}, "method": {"name": "the phonons' Boltzmann equation with three-phonon, four-phonon and isotope scattering, and wave-like tunnelling between branches, on forces from r²SCAN", "program": "The DFT code, phono3py 4.13 and FourPhonon 1.3, with our own scripts for the force constants", "known_error": "In our test of r²SCAN near 300 K on 44 crystals that are bonded in three dimensions, it lay typically 13% above single crystals' measured values and 50% above polycrystals', and one in ten was off by a factor of 2."}, "notes": ["In and Al are ordered here on sites with like surroundings, over which a real sample may mix them at random. The conductivity is the ordered model's. Scattering by disorder is left out, so the disordered alloy's may be several times lower, above all where it mixes unlike masses.", "The conductivity is a mean over directions, for the perfect lattice as it is at 0 K, whether or not that survives to this temperature.", "The force constants were fitted to the forces in 140 randomly displaced supercells, with Born charges found by perturbation theory with r²SCAN.", "The strongest bonds set the cubic forces' share, which says little of a loosely held atom.", "The carriers' medians are weighted by the heat that each mode carries, and that of the free path needn't be the product of the other two. These medians follow whichever modes still carry the heat, so more scattering can raise them.", "Branches are counted from the lowest at each wavevector.", "The phonons' mesh has 1,210 wavevectors, and a listed mode's share of the heat is that of all its equivalent wavevectors together. The modes nearest Γ also stand for the longer waves that the mesh misses, so their shares, and those of the lowest frequencies, depend on the mesh.", "Tunnelling between branches is in the conductivity, and is left out of the shares of the heat and of the medians. Tunnelling isn't calculated again for any figure in grains, with one isotope or without four-phonon scattering.", "The grains' walls are taken to scatter every phonon.", "Wavevectors q are in the reciprocal axes of the conventional cell.", "The remaining notes are on the crystal's structure and ground state.", "The gap in r²SCAN is typically 20 to 30% too narrow, by our tests."], "structure": {"cell": {"a": 5.691, "c": 11.327}, "sites": [["In", "4a", 0, 0, 0], ["Al", "4b", 0, 0, 0.5], ["P", "8d", 0.2773, 0.25, 0.125]], "relaxed_in": "r²SCAN", "starting_structure": "a calculated one from the Alexandria database"}, "values": {"conductivity_W_per_m_K": 12, "conductivity_by_axis_W_per_m_K": {"a": 12, "b": 12, "c": 12}, "isotopically_pure_conductivity_W_per_m_K": 12, "conductivity_in_100_nm_grains_W_per_m_K": 4.1, "lattice_thermal_diffusivity_mm2_per_s": 7.0, "isochoric_heat_capacity_MJ_per_m3_K": 1.74, "heat_carriers": {"median_free_path_nm": 370, "median_speed_km_per_s": 3.1, "median_lifetime_ps": 100, "percent_of_heat_capacity_that_carries_half_the_heat": 0.32}, "frequency_below_which_heat_is_carried_cm-1": {"50%": 41, "90%": 97}, "percent_of_heat_by_frequency_cm-1": {"0 to 20": 7, "20 to 40": 41, "40 to 60": 31, "60 to 80": 9, "80 to 100": 3, "100 to 120": 2, "120 to 140": 1, "140 to 160": 1, "160 to 180": 1, "over 180": 4}, "percent_of_heat_by_branch": {"1": 35, "2": 26, "3": 27, "4": 1, "5": 2, "6": 2, "7 to 24": 7}, "modes_that_carry_the_most_heat": [{"branch": 3, "at": "q = (1/11, 0, 0)", "equivalent_wavevectors": 4, "frequency_cm-1": 30, "speed_km_per_s": 5.5, "lifetime_ps": 240, "percent_of_heat": 8.0}, {"branch": 3, "at": "q = (1/11, 0, 1/5)", "equivalent_wavevectors": 8, "frequency_cm-1": 47, "speed_km_per_s": 5.4, "lifetime_ps": 98, "percent_of_heat": 5.8}, {"branch": 1, "at": "q = (1/11, 0, 0)", "equivalent_wavevectors": 4, "frequency_cm-1": 19, "speed_km_per_s": 3.5, "lifetime_ps": 370, "percent_of_heat": 5.0}, {"branch": 3, "at": "q = (1/11, 1/11, 0)", "equivalent_wavevectors": 4, "frequency_cm-1": 45, "speed_km_per_s": 5.7, "lifetime_ps": 120, "percent_of_heat": 3.7}, {"branch": 3, "at": "q = (0, 0, 1/5)", "equivalent_wavevectors": 2, "frequency_cm-1": 33, "speed_km_per_s": 5.3, "lifetime_ps": 200, "percent_of_heat": 3.5}, {"branch": 2, "at": "q = (1/11, 0, 0)", "equivalent_wavevectors": 4, "frequency_cm-1": 20, "speed_km_per_s": 3.6, "lifetime_ps": 240, "percent_of_heat": 3.4}, {"branch": 1, "at": "q = (1/11, 0, 1/5)", "equivalent_wavevectors": 8, "frequency_cm-1": 22, "speed_km_per_s": 2.6, "lifetime_ps": 220, "percent_of_heat": 3.1}, {"branch": 2, "at": "q = (1/11, 0, 1/5)", "equivalent_wavevectors": 8, "frequency_cm-1": 31, "speed_km_per_s": 3.7, "lifetime_ps": 100, "percent_of_heat": 2.7}], "heat_capacity_weighted_anharmonic_linewidth_percent_of_frequency": 1.3, "cubic_forces_at_classical_thermal_displacements_percent_of_harmonic": 23, "four_phonon_percent_of_heat_carrying_phonons_scattering": 14, "tunnelling_percent_of_conductivity": 1}, "ground_state": {"method": "r²SCAN", "program": "dft", "energy_above_hull_meV_per_atom": 0, "magnetic_order": "none"}, "notes_on_the_results": {"notes": ["The conductivity would be 16% higher without four-phonon scattering, and unchanged in the relaxation-time approximation.", "Our own correction for the longest sound waves, which phono3py's mesh samples poorly, gives 18% of the conductivity.", "A separate calculation of its harmonic spectrum, by frozen waves, found no imaginary mode at its own wavevectors."]}, "run_times": {"this_property": ["Drawing of randomly displaced supercells: 1 s on 4 vCPUs (AMD EPYC).", "r²SCAN single point, 80 runs: from 5 s (32 atoms, 12 k-points) to 11 s (40 atoms, 12 k-points) on 16 vCPUs (AMD EPYC), summing to 9.8 min.", "r²SCAN single point, 64 runs: from 10 s (24 atoms, 12 k-points) to 19 s (24 atoms, 18 k-points) on 4 vCPUs (AMD EPYC), summing to 14 min.", "r²SCAN DFPT permittivity and Born charges with their ground state (8 atoms, 75 k-points, 7×7×7 k-mesh for the density and further k-points of its own for the field's response): 58 s on 4 vCPUs (AMD EPYC).", "phono3py and FourPhonon, phonon Boltzmann transport with three-phonon scattering and randomly sampled four-phonon processes, after a fit of force constants to given forces (8 atoms, 1,210 three-phonon q-points): 2.3 min on 16 vCPUs (AMD EPYC).", "Together these used 4.2 vCPU-hours."]}}